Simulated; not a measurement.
{"formula": "RbNaLaBr5", "space_group": "C2/c", "property": "refractive index and optical absorption", "method": {"name": "r²SCAN+rVV10 by independent particles, moved to HSE06's gap, without excitons, local fields, phonons or spin–orbit coupling", "program": "dft", "known_error": "In our tests on 54 crystals with direct gaps over 1.2 eV, it missed the refractive index measured below the gap by 3% on average, while Abbe numbers were about a quarter too high, and absorption near the edge was often only half the measured."}, "notes": ["r²SCAN+rVV10 misplaces the f levels of La, so the transitions from or to them are unreliable.", "The onsets rest on HSE06's gap, which is too narrow in such halides, and leave out excitons, which lower a real edge and so take back part of that error. In our tests on five, that gap lay from 1.5 eV under the measured edge of absorption to 0.3 above it.", "The remaining notes are on the crystal's structure and ground state.", "The gap of a halide in r²SCAN+rVV10 is typically 25 to 35% too narrow, by our tests."], "caution": "Some of these results are doubtful; see the notes after them.", "structure": {"cell": {"a": 9.126, "b": 13.416, "c": 10.481, "beta": 107.22}, "sites": [["Rb", "4e", 0, 0.3642, 0.25], ["Na", "4e", 0, 0.6761, 0.25], ["La", "4a", 0, 0, 0], ["Br", "4e", 0, 0.1026, 0.25], ["Br", "8f", 0.1283, 0.1901, 0.6141], ["Br", "8f", 0.1823, 0.4363, 0.9674]], "relaxed_in": "r²SCAN+rVV10", "starting_structure": "a calculated one from the Alexandria database"}, "values": {"refractive_index_at_long_wavelengths": 1.69, "electronic_permittivity": 2.86, "refractive_index_at_589_nm": 1.72, "refractive_index_at_589_nm_by_polarisation": {"at 5° from c": 1.7, "nearly perpendicular to the bc plane": 1.73, "along b": 1.73}, "birefringence_at_long_wavelengths": 0.025, "birefringence_at_589_nm": 0.027, "abbe_number": 31, "onset_of_direct_absorption_at_1_per_μm_eV": 5.34, "onset_above_band_gap_eV": 0.06, "onset_of_direct_absorption_at_10_per_μm_eV": 5.55, "direct_absorption_at_589_nm_per_μm": 0, "efficiency_of_an_ideal_solar_cell_0.5_μm_thick_by_direct_absorption_percent": 0.0}, "ground_state": {"method": "r²SCAN+rVV10", "program": "dft", "energy_above_hull_meV_per_atom": 105, "magnetic_order": "none"}, "notes_on_the_results": {"notes": ["Every transition is moved up by 0.96 eV, which makes the least direct gap 5.28 eV, as in HSE06. That is also its band gap.", "The transition across r²SCAN+rVV10's least direct gap, at Γ, is forbidden or nearly so: its Kane energy 2|p|²/m is under 0.01 eV. The first transition at that point whose mean Kane energy is 1 eV or more lies 0.58 eV higher.", "Some polarisation reaches 1 per μm at 5.31 eV, and at 5.40 eV all of them do, a spread of 0.08 eV. The first polarisation lies at 17° from c and the last nearly perpendicular to the bc plane, 77° apart.", "Up to 12 eV, the mean ε₂, smoothed by 0.1 eV, has peaks of 3.6 at 6.6 eV and 3.5 at 8.8 eV.", "Spin–orbit coupling, which is left out, narrows the least direct gap by 0.08 eV, and may move the onsets by as much."]}, "run_times": {"this_property": ["HSE06 single point with band energies (16 atoms, 12 k-points, bands at 4 k-points): 30 s on 16 vCPUs (Intel Xeon).", "r²SCAN+rVV10 single point with independent-particle optics (16 atoms, 30 k-points, 191 bands, k·p interpolation between the k-points): 2.5 min on 4 vCPUs (Intel Xeon).", "r²SCAN+rVV10 single point with independent-particle optics (16 atoms, 30 k-points, 1 k-point for the optics, 72 empty bands): 3.1 min on 4 vCPUs (Intel Xeon).", "Together these used 31 vCPU-minutes."]}}